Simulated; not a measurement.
{"material": "perovskite SrTiO₃ with 1 Ba for Sr in 4 formula units, as a (001) film at −3% biaxial strain", "wanted": "its permittivity, soft modes and gap, as a capacitor's dielectric", "series": ["perovskite SrTiO₃ with n times 1 Ba for Sr, with its cations in a quasi-random order, as a (001) film at −3% biaxial strain: the share changes", "perovskite SrTiO₃ with 1 Ba for Sr in 4 formula units, as a (001) film under biaxial strain: the strain changes", "perovskite SrTiO₃ with n times 1 Ba for Sr, in the lowest arrangement found, as a (001) film at −3% biaxial strain: the share changes"], "method": "Plane-wave PAW DFT in VASP 6.6.1 (a patched build, r10), at 0 K and without spin, in a neutral periodic cell, Sr₃BaTi₄O₁₂. It has a cutoff of 600 eV, mostly the GW potentials, a correction for Pulay stress, and 16 k-points, moved a quarter of a step off Γ. The learned potential PET-MAD searched for distortions from 33 shaken starts, and PBEsol relaxed its lowest 2 minima and went on from the lowest. Each functional relaxed the atoms and the lattice itself, and went on downhill wherever a vibration at Γ was unstable, alone or with a strain, whose stiffness was taken from the learned potential. So only distortions with this cell's period were tried. The film is a bulk cell with no surfaces, which can stretch and shear out of its plane. Its strain is counted from the stress-free cell's lattice in the same functional, made cubic at its own volume, and is positive in tension. Force constants are by central differences: along all 57 directions in PBEsol, and along the soft and polar ones (12 in r²SCAN+rVV10 and 14 in the LDA) in the others, with PBEsol's between the rest. Optical permittivities and Born charges are by perturbation theory, which VASP doesn't have for meta-GGAs. So each permittivity that is labelled r²SCAN+rVV10 has that functional's structure and forces, but PBEsol's optical part and Born charges on that structure. For fields of 1 MV/cm, the atoms are relaxed at fixed strain under the field's forces on their zero-field Born charges, with the symmetry that the field leaves. Gaps are on a finer mesh through Γ. A hybrid's is for the r²SCAN+rVV10 structure, as PBEsol's gap there plus the hybrid's change from it on a coarse mesh. The dielectric-dependent hybrid is PBE0 with its share of exact exchange set to 1 over PBEsol's mean optical permittivity there.", "definitions": "Permittivities are relative and at fixed strain, for one domain with classical ions at 0 K, and have no part from moving walls, hopping defects or carriers. a, b and c are the conventional axes of the ideal perovskite structure, as this cell deforms them. Where it shears them, values along a, b and c are along the three perpendicular directions that lie nearest to them. A mean is a third of the trace. A numerical range is for every force constant being 0.1 eV/Å² stiffer or softer, and a permittivity is given as over a value where a direction that carries a dipole is too flat to resolve. The permittivity between two fields is the change in electric displacement over the change in field, each applied to the relaxed cell. An axis's soft mode is the lowest transverse vibration that gives at least a tenth of the ions' permittivity along it, or else the one that gives most. Where several give about a tenth, a slight change in the forces can change which that is. Even with no strain, a film's plane can split equal vibrations, and so their share. A negative frequency is an imaginary one. A polar distortion is one that allows a polarisation which the ions on their ideal sites wouldn't, and may be only a dopant's off-centring. Shifts are from the nearest ideal sites, less the anions' mean shift. Their polarisation has no part from the electrons, and includes that of the atoms that move around a dopant or vacancy, which isn't ferroelectricity. Space groups hold within 0.012 Å, and coordinations are Hoppe's effective ones. A cell's framework is the bonds of the cations on Ti's sites, up to 1.3 times each one's mean length. The cell counts as its phase while it keeps most of the ideal framework's bonds, gains few others, and keeps roughly its shape, so it may be tilted, distorted, or rebuilt around a dopant.", "known_errors": ["Against measurements, where the first method is judged by marks that were set beforehand. In these checks alone, a cell with any polar distortion counts as having a 1/ε of 0, since none of the measured crystals is ferroelectric.", "1/ε of titanates and KTaO₃ at room temperature, in r²SCAN+rVV10, PBEsol and the LDA: 5 values are off by a mean 46%, 61% and 32%, or with signs −43%, −61% and −12% (mark 20%). That misses. Scored again afterwards, with each polar cell's own permittivity: 5 values are off by a mean 36%, 42% and 32%, or with signs −33%, −41% and −12%.", "1/ε of rutile, titanates and BaZrO₃ under 50 K, in r²SCAN+rVV10, PBEsol and the LDA: 6 values are off by a mean 32%, 49% and 31%, or with signs −27%, −49% and −2.7% (mark 20%). That misses.", "1/ε between undoped oxides or their axes, in r²SCAN+rVV10, PBEsol and the LDA: 20 changes are off by 23%, 24% and 26% of their mean size (mark 50%); the sign is right in 20, 20 and 20 of 20 (mark 80%). That passes. Scored again afterwards, with each polar cell's own permittivity: 20 changes are off by 24%, 26% and 26% of their mean size; the sign is right in 20, 19 and 20 of 20.", "1/ε with doping or alloying, in rutile, perovskites and MgO, where Al in rutile has only a sign, in r²SCAN+rVV10, PBEsol and the LDA: 7 changes are off by 132%, 122% and 136% of their mean size (mark 50%); the sign is right in 8, 5 and 7 of 10 (mark 80%). That misses. Scored again afterwards, with each polar cell's own permittivity: 7 changes are off by 62%, 72% and 63% of their mean size; the sign is right in 8, 6 and 7 of 10.", "Whether a crystal, alloy or strained film is ferroelectric when cold, in r²SCAN+rVV10, PBEsol and the LDA: it's right in 17, 15 and 17 of 19 (mark 80%). That passes.", "Anatase's soft mode under strain, with no measurement on strained rutile, in r²SCAN+rVV10, PBEsol and the LDA: 3 changes are off by 113%, 121% and 62% of their mean size (mark 50%); the sign is right in 3, 3 and 3 of 3 (mark 100%). That misses.", "SrTiO₃'s permittivity between ±1 MV/cm at room temperature, from a fit that is probably extrapolated, and which of two directions in rutile a field lowers more, in r²SCAN+rVV10, PBEsol and the LDA: 1 value is off by 39%, 54% and 17%, or with signs 39%, 54% and 17% (mark 30%); the sign is right in 1, 1 and 1 of 1 (mark 100%). That misses.", "Undoped oxides' soft modes at room temperature, in r²SCAN+rVV10, PBEsol and the LDA: 11 values are off by a mean 17%, 27% and 15%, or with signs −14%, −27% and −9% (mark 15%). That misses.", "Lattice constants from rutile to RuO₂, IrO₂ and SnO₂, in r²SCAN+rVV10, PBEsol and the LDA: 6 changes are off by 10%, 17% and 16% of their mean size (mark 20%); the sign is right in 6, 6 and 6 of 6 (mark 100%). That passes.", "Undoped oxides' lattice constants at room temperature, in r²SCAN+rVV10, PBEsol and the LDA: 12 values are off by a mean 0.2%, 0.3% and 1.2%, or with signs −0.2%, −0.3% and −1.2% (mark 0.5%). That passes.", "Undoped oxides' optical permittivity, which for the first method is PBEsol's on its structure, in r²SCAN+rVV10, PBEsol and the LDA: 7 values are off by a mean 15%, 16% and 15%, or with signs 15%, 16% and 15% (mark 10%). That misses.", "Undoped oxides' gaps, mostly optical ones, in HSE06, the dielectric-dependent hybrid, r²SCAN+rVV10, PBEsol and the LDA: 18 values are off by a mean 8%, 6%, 29%, 42% and 40%, or with signs −2.6%, 3.0%, −29%, −42% and −40% (mark 10%); 11 changes are off by 38%, 20%, 38%, 48% and 43% of their mean size (mark 50%); the sign is right in 10, 11, 10, 9 and 10 of 11 (mark 80%). That passes.", "Undoped SrTiO₃ is slightly ferroelectric here in r²SCAN+rVV10 and PBEsol, but not in the LDA, so a change that undoes this can raise its permittivity. The real crystal isn't polar even when cold, because of its ions' quantum motion, which is left out here.", "A ferroelectric cell's permittivity is that of one frozen domain. So a dopant or strain that makes it more polar can lower it here, and yet raise it at room temperature, by bringing the Curie point nearer. No such permittivity has a check against measurements.", "A finer k-mesh moved a soft mode's force constant by up to 0.1 eV/Å² in rutile, anatase and SrTiO₃, which is about 3% of a permittivity of 100, and 30% of one of 1,000. Equivalent axes can differ by as much. Four cases were repeated whole on finer meshes, which moved their gaps by under 1%.", "In the first 63 repeats in Quantum ESPRESSO, with other potentials, PBEsol's 1/ε differed by a median 3%. Soft crystals differed more: KTaO₃'s permittivity was about 330 here and 2,500 there, and BaO's 109 and 75.", "A doped cell is one arrangement, and not an average over them. So the arrangement, and the cell's shape, can decide the sign of a change, and of a trend with the share.", "The learned potential slightly favours polar forms. Of the first 135 cells that were searched again from another seed, two ended lower, by 1 and 4 meV per formula unit. "], "doubts": ["Some of these results are doubtful; see the notes after them."], "static_permittivity_normal_to_the_film": {"r²SCAN+rVV10": 34.7, "PBEsol": 35.9, "LDA": 38.5}, "static_permittivity_along_a_b_c": {"r²SCAN+rVV10": [63.8, 75.5, 34.7], "PBEsol": [72.8, 92.4, 35.9], "LDA": [63.9, 73.9, 38.5]}, "mean_static_permittivity": {"r²SCAN+rVV10": 58.0, "PBEsol": 67.0, "LDA": 58.8}, "optical_permittivity_along_a_b_c": {"PBEsol on the r²SCAN+rVV10 structure": [6.18, 6.12, 5.33], "PBEsol": [6.19, 6.12, 5.36], "LDA": [6.31, 6.24, 5.57]}, "normal to the film": {"static_permittivity's_numerical_range": {"r²SCAN+rVV10": [32.6, 37.9], "PBEsol": [34.1, 38.4], "LDA": [37.5, 39.8]}, "permittivity_between_fields_of_±1_MV_per_cm": {"r²SCAN+rVV10": 34.7, "PBEsol": 36.3, "LDA": 39.2}, "polarisation_gained_in_each_field_uC_per_cm2": {"r²SCAN+rVV10": [2.99, 2.98], "PBEsol": [3.08, 3.17], "LDA": [3.55, 3.21]}, "energy_stored_in_each_field_J_per_cm3": {"r²SCAN+rVV10": [1.52, 1.47], "PBEsol": [1.54, 1.6], "LDA": [1.82, 1.59]}}, "soft_mode_along_a_b_c_per_cm": {"r²SCAN+rVV10": [173, 83, 77], "PBEsol": [165, 74, 86], "LDA": [185, 99, 113]}, "its_share_of_the_ions'_permittivity": {"r²SCAN+rVV10": [0.14, 0.22, 0.37], "PBEsol": [0.12, 0.3, 0.38], "LDA": [0.14, 0.19, 0.17]}, "the_cell's_lowest_and_highest_optical_vibration_per_cm": {"PBEsol": [74, 846]}, "gap_eV": {"r²SCAN+rVV10": 2.47, "PBEsol": 2.09, "LDA": 2.12, "HSE06": 3.61, "dielectric-dependent hybrid": 3.61}, "dielectric-dependent_hybrid's_share_of_exact_exchange": 0.17, "space_group": {"r²SCAN+rVV10": "Cmm2, with a polar distortion", "PBEsol": "Cmm2, with a polar distortion", "LDA": "Cmm2, with a polar distortion"}, "a_b_c_A": {"r²SCAN+rVV10": [3.806, 3.806, 4.082], "PBEsol": [3.8, 3.8, 4.076], "LDA": [3.763, 3.763, 4.017]}, "angles_deg": {"r²SCAN+rVV10": [90.0, 90.0, 90.0], "PBEsol": [90.0, 90.0, 90.0], "LDA": [90.0, 90.0, 90.0]}, "volume_per_formula_unit_A3": {"r²SCAN+rVV10": 59.14, "PBEsol": 58.86, "LDA": 56.88}, "mean_polar_shift_of_Ti_along_a_b_c_A": {"r²SCAN+rVV10": [0.0, 0.0, -0.184], "PBEsol": [0.0, 0.0, -0.184], "LDA": [0.0, 0.0, -0.15]}, "polarisation_of_the_ions'_shifts_by_formal_charges_uC_per_cm2": {"r²SCAN+rVV10": 27.2, "PBEsol": 27.2, "LDA": 22.3}, "mean_angle_at_the_anions_that_join_octahedra_deg": {"r²SCAN+rVV10": 170.7, "PBEsol": 169.6, "LDA": 169.2}, "as_a_film": {"normal_along_a_b_c": [0.0, 0.0, 1.0], "mean_stress_in_the_plane_GPa": {"r²SCAN+rVV10": -9.6, "PBEsol": -8.6, "LDA": -10.1}, "energy_over_the_stress-free_cell_meV_per_formula_unit": {"r²SCAN+rVV10": 107.3, "PBEsol": 94.2, "LDA": 111.9}}, "what_explains_them_in_r²SCAN+rVV10": {"by_element": {"Ba": {"mean_bond_A": 2.758, "shortest_bond_A": 2.669, "coordination": 11.4, "largest_shift_A": 0.11, "mean_PBEsol_born_charge_along_a_b_c_e": [2.73, 2.76, 2.85]}, "Sr": {"mean_bond_A": 2.717, "shortest_bond_A": 2.558, "coordination": 11.2, "largest_shift_A": 0.15, "mean_PBEsol_born_charge_along_a_b_c_e": [2.55, 2.53, 2.67]}, "Ti": {"mean_bond_A": 1.913, "shortest_bond_A": 1.831, "coordination": 5.4, "largest_shift_A": 0.21, "mean_PBEsol_born_charge_along_a_b_c_e": [7.17, 7.04, 5.29]}, "O": {"largest_shift_A": 0.17, "mean_PBEsol_born_charge_along_a_b_c_e": [-3.25, -3.21, -2.67]}}, "framework's_bonds": {"ideal": 24, "lost": 0, "new": 0}, "valence_edge": {"over_the_mean_potential_at_the_oxygen_cores_eV": 122.31, "elements'_shares": {"O": 0.98}}, "conduction_edge": {"over_the_mean_potential_at_the_oxygen_cores_eV": 124.78, "elements'_shares": {"Ti": 0.95}}}, "changes": {"from": "perovskite SrTiO₃ with 1 Ba for Sr in 4 formula units, as a (001) film at 0% biaxial strain", "1000 over the static permittivity normal to the film": {"r²SCAN+rVV10": 24.8, "PBEsol": 23.1, "LDA": 24.1, "methods_agree_on_the_sign": "yes"}, "1000 over the mean static permittivity": {"r²SCAN+rVV10": 12.6, "PBEsol": 9.6, "LDA": 14.8, "methods_agree_on_the_sign": "yes"}, "the permittivity between fields of ±1 MV/cm normal to the film": {"r²SCAN+rVV10": -218.3, "PBEsol": -230.7, "LDA": -196.8, "methods_agree_on_the_sign": "yes"}, "the gap, in eV": {"r²SCAN+rVV10": 0.07, "PBEsol": 0.06, "LDA": 0.22, "HSE06": 0.1, "dielectric-dependent hybrid": 0.16, "methods_agree_on_the_sign": "yes"}}, "r²SCAN+rVV10_structure": {"cell_A": [[3.806, 3.806, 0.0], [3.806, -3.806, 0.0], [0.0, 0.0, -8.164]], "fractional_positions": {"Ba": "0.0000 0.0000 0.5053", "Sr": "0.0000 0.0000 0.0092; 0.5000 0.5000 0.5106; 0.5000 0.5000 0.0093", "Ti": "0.0000 0.5000 0.7684; 0.0000 0.5000 0.2611; 0.5000 0.0000 0.7684; 0.5000 0.0000 0.2611", "O": "0.0000 0.5000 0.4885; 0.0000 0.5000 0.9927; 0.2723 0.2723 0.7449; 0.5000 0.0000 0.4885; 0.2319 0.2319 0.2359; 0.5000 0.0000 0.9927; 0.2319 0.7681 0.7505; 0.2704 0.7296 0.2407; 0.7681 0.2319 0.7505; 0.7277 0.7277 0.7449; 0.7296 0.2704 0.2407; 0.7681 0.7681 0.2359"}}, "notes_on_the_results": {"doubts": ["The dopants have one of several orientations to the film, the same at every strain. In the stress-free cell, PBEsol's permittivity is 383 normal to this plane, and 145 to 383 over the planes that are equivalent without dopants or distortions.", "In r²SCAN+rVV10, PBEsol and the LDA the cell is polar, so its permittivity may be a frozen ferroelectric's, and far from that at room temperature."]}, "run_times": ["a search with the learned potential PET-MAD, 2 runs (20 atoms): 78 to 103 s each on 16 vCPUs (AMD EPYC, Intel Xeon).", "PBEsol relaxation in VASP, 5 runs (20 atoms): 293 to 734 s each on 16 vCPUs (AMD EPYC).", "PBEsol forces on displaced atoms in VASP, 7 runs (20 atoms): 519 to 1,272 s each on 16 vCPUs (AMD EPYC, Intel Xeon).", "r²SCAN+rVV10 relaxation in VASP, 2 runs (20 atoms): 1,082 to 1,085 s each on 16 vCPUs (AMD EPYC, Intel Xeon).", "PBEsol permittivity and Born charges by perturbation theory in VASP, 3 runs (20 atoms): 511 to 1,253 s each on 16 vCPUs (AMD EPYC, Intel Xeon).", "r²SCAN+rVV10 forces on displaced atoms in VASP, 7 runs (20 atoms): 480 to 873 s each on 16 vCPUs (AMD EPYC, Intel Xeon).", "r²SCAN+rVV10 relaxation under constant forces in VASP, 2 runs (20 atoms): 639 to 1,270 s each on 16 vCPUs (AMD EPYC, Intel Xeon).", "r²SCAN+rVV10 levels on a fine mesh in VASP (20 atoms): 395 s on 16 vCPUs (AMD EPYC).", "PBEsol relaxation under constant forces in VASP, 2 runs (20 atoms): 165 to 222 s each on 16 vCPUs (AMD EPYC, Intel Xeon).", "PBEsol levels on a fine mesh in VASP, 3 runs (20 atoms): 153 to 251 s each on 16 vCPUs (AMD EPYC).", "LDA relaxation in VASP, 2 runs (20 atoms): 388 to 547 s each on 16 vCPUs (AMD EPYC).", "LDA forces on displaced atoms in VASP, 3 runs (20 atoms): 142 to 471 s each on 16 vCPUs (AMD EPYC, Intel Xeon).", "LDA permittivity and Born charges by perturbation theory in VASP (20 atoms): 740 s on 16 vCPUs (AMD EPYC).", "LDA relaxation under constant forces in VASP, 2 runs (20 atoms): 200 to 253 s each on 16 vCPUs (AMD EPYC).", "LDA levels on a fine mesh in VASP (20 atoms): 204 s on 16 vCPUs (AMD EPYC).", "HSE06 single point in VASP, 2 runs (20 atoms): 311 to 400 s each on 32 vCPUs (AMD EPYC, Intel Xeon).", "dielectric-dependent hybrid single point in VASP (20 atoms): 388 s on 32 vCPUs (AMD EPYC)."]}